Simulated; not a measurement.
{"material": "amorphous SiO₂/largely crystalline HfO₂ with an oxide layer of 75% Zr and 25% Nb", "family": "dipole layers between amorphous silica and largely crystalline hafnia", "design": {"dopant": "Nb", "codopant": "Zr", "share": 75}, "added_cations_1e14_per_cm2": {"Nb": 1.81, "Zr": 5.44}, "method": "Learned potentials made this structure. NEP89 quenched the two films, and PET-MAD relaxed them, and then, with every mass set to 25 u, melted the middle of the stack at 5000 K, held it at 3200 K for 4.5 ps, cooled it to 1400 K in 9 ps and then to 100 K, and relaxed it. r²SCAN at 500 eV (PAW, Γ point, dipole correction) then relaxed it for up to 12 steps, towards 0.12 eV/Å. Atoms tagged 0 stayed where the potentials put them, and those tagged 2 moved as one body. The undoped stacks' and crystalline oxides' values were calculated beforehand in the DFT code, with the same PAW files. A threshold shift is the vacuum step of a blank, which is the same stack with a layer of HfO₂, less this stack's.", "check_against_measurements": "This method missed its check: for six elements, differences between mean shifts were 0.32 V off, where 0.25 was allowed and predicting no change gives 0.44. That supports a large change's direction, and not its size. The other quantities are unchecked. No measured shift was compared for Nb. No measured shift was compared for Zr.", "limits": "There is no silicon channel, gate metal or fixed charge, and the layer was put at the interface by hand. The potentials have no explicit long-range electrostatics. PET-MAD's energies favour large dipoles more than r²SCAN's do, so it probably exaggerates differences between layers. The slab's free faces can set its gap. The melt's height is fixed by an assumed volume for each oxide, which the added thickness mostly repeats.", "note": "This is one small glass. Its step scatters from glass to glass by 0.6 to 1.2 V, depending on the layer, so only the mean of many is a prediction. A state's shares are as the DFT code divides it among the atoms, and another division would give other shares.", "zero_of_the_shifts": "The blank only adds HfO₂ to HfO₂, which should shift nothing, yet its vacuum step lies 0.26 ± 0.05 V from that of the stack with no layer, for an unknown cause. So the zero of these shifts is unsure by about that much, and those from the blank were mostly more negative than the measured ones. This layer's mean shift is negative from the blank and positive from the stack with no layer, so the calculation doesn't show which way it moves a threshold.", "threshold_shift_of_all_cells_V": {"mean": -0.087, "standard_error": 0.065, "cells": 128, "mean_from_the_stack_with_no_layer": 0.178}, "r2SCAN": {"vacuum_step_hafnia_less_silica_eV": -1.236, "slab_gap_eV": 3.854, "highest_filled_state_shares": {"O": 0.95, "Si": 0.0, "Hf": 0.05, "Zr": 0.0, "Nb": 0.0}, "lowest_empty_state_shares": {"O": 0.33, "Si": 0.01, "Hf": 0.05, "Zr": 0.07, "Nb": 0.55}, "threshold_shift_V": 0.32, "largest_force_left_eV_per_angstrom": 1.583, "dopants": {"Nb": {"effective_coordination_number": 4.21, "oxygen_bond_angstrom": 1.889, "share_of_its_oxygens_on_Si": 0.22, "share_of_its_oxygens_on_Hf": 0.44}, "Zr": {"effective_coordination_number": 5.25, "oxygen_bond_angstrom": 2.083, "share_of_its_oxygens_on_Si": 0.19, "share_of_its_oxygens_on_Hf": 0.62}}, "Si_O_Si_bridges": 44, "oxygens_on_one_Si": 8, "O_O_bonds": 0}, "structure_from_the_learned_potentials": {"cell_angstrom": [10.5, 10.5, 30.0], "elements": "O O O O O O O O O O Si O O Si O Si O Si Si Si O O Si O Si Si O O O O O O O O O Si Si Si Si O O O O Si Si Si Si O O O O O O Si O Si Si Si O Si Si O O O Si O O O O O O O O O Hf O O Hf O O O O Hf Hf O Hf Hf O O O O O O O Hf Hf Hf O O O Hf O O O O Hf O O O O O Hf Hf O O O O Hf O O O Hf Hf O O Hf Hf O O O Hf O Hf O O Hf Hf O Hf O Hf O O O O Zr Zr O O O O Zr O Nb Nb O O O O O Zr O O O Zr Zr O O O", "tags": "1111110101100110011011001100011111101000000011001010110101000101010000002122121222221111211211111221122111122212122222112121221122222111112122111111111111111111111111111", "positions_angstrom": [[2.026, 5.137, 11.536], [2.497, 7.586, 14.849], [10.327, 10.312, 11.263], [1.771, 0.523, 9.793], [0.308, 7.162, 12.431], [2.004, 0.389, 16.255], [4.453, 9.65, 7.047], [10.014, 0.932, 13.606], [8.537, 1.467, 6.599], [8.607, 7.091, 11.112], [3.473, 4.464, 11.361], [7.376, 3.233, 5.286], [0.946, 4.693, 7.288], [4.455, 2.781, 13.616], [5.907, 10.474, 10.812], [6.876, 3.673, 9.209], [5.668, 2.308, 6.811], [3.441, 10.408, 13.234], [2.018, 2.058, 10.397], [7.638, 4.477, 6.327], [7.591, 4.694, 10.258], [6.947, 2.127, 9.723], [7.037, 1.801, 6.071], [3.736, 7.984, 9.106], [0.577, 0.684, 12.433], [0.224, 10.374, 9.697], [4.227, 7.091, 6.7], [0.634, 2.072, 6.879], [2.06, 8.692, 7.181], [9.139, 8.938, 13.359], [4.224, 4.132, 12.757], [4.239, 5.624, 10.549], [3.98, 9.907, 14.695], [10.003, 4.934, 11.41], [10.242, 6.152, 16.199], [10.15, 5.696, 7.311], [9.209, 7.48, 12.619], [1.544, 3.213, 7.617], [5.978, 0.838, 9.458], [6.539, 0.26, 5.694], [0.088, 8.867, 9.013], [5.784, 6.479, 8.676], [7.687, 3.846, 7.825], [4.573, 2.698, 7.937], [5.456, 9.21, 11.733], [4.796, 6.966, 9.852], [0.469, 8.68, 7.431], [9.09, 5.178, 6.186], [5.616, 7.821, 10.932], [5.279, 3.87, 8.851], [3.868, 9.41, 12.047], [10.352, 9.984, 6.655], [3.351, 2.941, 10.753], [9.209, 10.226, 14.366], [9.738, 0.863, 8.786], [0.714, 5.583, 12.332], [5.798, 6.813, 7.069], [8.937, 5.641, 10.363], [4.536, 1.378, 8.893], [9.944, 0.983, 7.185], [3.575, 8.362, 7.517], [6.19, 9.135, 13.158], [6.461, 5.6, 6.24], [1.832, 10.483, 13.18], [6.073, 9.755, 6.91], [5.931, 2.886, 14.218], [9.519, 5.755, 8.805], [6.605, 8.215, 6.758], [3.15, 3.108, 7.276], [6.627, 10.364, 8.326], [1.504, 2.949, 9.205], [10.481, 7.232, 6.914], [4.53, 1.282, 22.897], [0.73, 7.269, 19.927], [1.028, 8.004, 24.286], [1.025, 9.258, 22.703], [8.247, 0.539, 19.175], [6.276, 5.419, 23.186], [7.52, 8.122, 15.931], [1.03, 6.532, 22.899], [6.276, 4.044, 24.656], [8.024, 9.26, 22.704], [9.777, 5.421, 23.186], [4.529, 2.752, 24.288], [4.286, 4.418, 19.293], [1.102, 4.531, 20.434], [9.76, 0.166, 17.735], [9.767, 5.194, 21.059], [8.027, 6.535, 22.896], [0.448, 4.91, 18.573], [4.373, 1.361, 19.691], [1.031, 4.006, 22.706], [5.307, 6.448, 18.532], [6.219, 9.119, 19.005], [4.89, 4.796, 17.304], [1.089, 9.082, 20.624], [2.32, 1.159, 19.005], [2.779, 1.604, 24.714], [2.777, 4.045, 24.665], [9.178, 8.737, 18.305], [8.025, 5.448, 20.127], [9.773, 1.606, 24.714], [2.779, 6.856, 24.714], [8.45, 3.679, 19.033], [6.289, 5.805, 16.301], [6.75, 7.659, 17.753], [6.348, 2.844, 20.538], [6.277, 9.296, 24.662], [8.028, 1.287, 22.888], [4.528, 6.534, 22.895], [2.629, 10.482, 20.933], [9.775, 0.17, 23.187], [4.465, 6.285, 20.356], [6.276, 6.853, 24.713], [9.777, 6.855, 24.712], [4.534, 9.259, 22.701], [4.525, 4.007, 22.705], [2.777, 0.17, 23.186], [3.644, 8.045, 20.346], [8.362, 6.159, 18.043], [1.026, 1.282, 22.903], [4.596, 9.801, 20.092], [4.529, 8.004, 24.286], [9.826, 9.945, 21.07], [2.778, 9.297, 24.655], [8.027, 2.754, 24.282], [7.146, 2.201, 18.875], [6.196, 5.52, 21.068], [8.028, 4.012, 22.7], [6.282, 1.603, 24.711], [8.027, 8.004, 24.287], [9.776, 4.047, 24.658], [6.28, 0.167, 23.186], [2.778, 5.397, 21.088], [8.411, 4.008, 15.796], [10.38, 7.092, 18.126], [7.943, 9.397, 20.432], [5.005, 8.409, 16.589], [1.027, 2.755, 24.291], [9.834, 10.01, 15.842], [2.778, 5.417, 23.191], [9.772, 9.297, 24.659], [0.535, 1.931, 17.969], [3.161, 5.238, 16.327], [3.124, 2.577, 17.637], [6.102, 9.507, 15.143], [3.079, 9.055, 16.496], [1.12, 2.062, 11.761], [1.622, 7.624, 17.177], [7.734, 0.378, 14.587], [3.466, 9.967, 18.318], [9.815, 3.612, 17.285], [5.986, 0.648, 16.333], [2.146, 2.247, 16.142], [1.703, 6.14, 15.513], [6.302, 10.403, 21.119], [3.366, 2.768, 14.833], [0.766, 3.482, 15.877], [8.513, 6.442, 13.67], [2.117, 2.788, 20.312], [8.206, 6.008, 15.552], [8.612, 1.841, 17.094], [7.844, 7.418, 20.184], [6.093, 3.137, 17.358], [7.082, 2.124, 15.639], [4.411, 3.044, 20.725], [1.078, 5.258, 13.906], [4.153, 1.35, 12.904], [0.895, 10.141, 18.914]]}, "structure_after_r2SCAN": {"cell_angstrom": [10.5, 10.5, 30.0], "elements": "O O O O O O O O O O Si O O Si O Si O Si Si Si O O Si O Si Si O O O O O O O O O Si Si Si Si O O O O Si Si Si Si O O O O O O Si O Si Si Si O Si Si O O O Si O O O O O O O O O Hf O O Hf O O O O Hf Hf O Hf Hf O O O O O O O Hf Hf Hf O O O Hf O O O O Hf O O O O O Hf Hf O O O O Hf O O O Hf Hf O O Hf Hf O O O Hf O Hf O O Hf Hf O Hf O Hf O O O O Zr Zr O O O O Zr O Nb Nb O O O O O Zr O O O Zr Zr O O O", "tags": "1111110101100110011011001100011111101000000011001010110101000101010000002122121222221111211211111221122111122212122222112121221122222111112122111111111111111111111111111", "positions_angstrom": [[1.898, 5.269, 11.542], [2.066, 7.282, 14.752], [10.151, 10.302, 11.226], [1.707, 0.524, 9.872], [0.05, 7.113, 12.516], [1.403, -0.024, 16.12], [4.453, 9.65, 7.047], [9.787, 0.847, 13.598], [8.537, 1.467, 6.599], [8.49, 7.095, 10.985], [3.312, 4.508, 11.431], [7.376, 3.233, 5.286], [0.946, 4.693, 7.288], [3.823, 2.759, 13.766], [5.861, 10.465, 10.811], [6.876, 3.673, 9.209], [5.668, 2.308, 6.811], [3.232, 10.355, 13.183], [1.891, 2.072, 10.453], [7.638, 4.477, 6.327], [7.52, 4.71, 10.251], [6.951, 2.125, 9.725], [7.037, 1.801, 6.071], [3.736, 7.984, 9.106], [0.354, 0.678, 12.405], [0.177, 10.362, 9.705], [4.227, 7.091, 6.7], [0.634, 2.072, 6.879], [2.06, 8.692, 7.181], [8.747, 8.926, 13.155], [3.896, 4.149, 12.913], [4.178, 5.593, 10.589], [3.631, 9.723, 14.626], [9.878, 4.906, 11.334], [9.698, 5.818, 16.055], [10.15, 5.696, 7.311], [8.934, 7.433, 12.541], [1.544, 3.213, 7.617], [5.978, 0.838, 9.458], [6.539, 0.26, 5.694], [0.088, 8.867, 9.013], [5.784, 6.479, 8.676], [7.687, 3.846, 7.825], [4.573, 2.698, 7.937], [5.309, 9.21, 11.688], [4.757, 6.924, 9.849], [0.469, 8.68, 7.431], [9.09, 5.178, 6.186], [5.537, 7.808, 10.933], [5.279, 3.87, 8.851], [3.717, 9.473, 11.928], [10.352, 9.984, 6.655], [3.204, 2.96, 10.869], [8.759, 10.196, 14.177], [9.738, 0.863, 8.786], [0.514, 5.555, 12.308], [5.798, 6.813, 7.069], [8.856, 5.648, 10.299], [4.536, 1.378, 8.893], [9.944, 0.983, 7.185], [3.575, 8.362, 7.517], [5.917, 9.044, 13.158], [6.461, 5.6, 6.24], [1.627, 10.46, 13.089], [6.073, 9.755, 6.91], [4.98, 2.912, 14.821], [9.519, 5.755, 8.805], [6.605, 8.215, 6.758], [3.15, 3.108, 7.276], [6.627, 10.364, 8.326], [1.504, 2.949, 9.205], [10.481, 7.232, 6.914], [3.883, 0.78, 22.735], [0.148, 6.909, 19.797], [0.381, 7.501, 24.125], [0.378, 8.755, 22.542], [7.67, 0.104, 19.017], [5.63, 4.916, 23.024], [7.067, 7.773, 15.841], [0.383, 6.029, 22.737], [5.629, 3.542, 24.495], [7.377, 8.757, 22.542], [9.13, 4.918, 23.025], [3.883, 2.249, 24.126], [3.658, 3.976, 19.044], [0.477, 4.041, 20.29], [9.159, -0.179, 17.595], [9.162, 4.791, 20.916], [7.38, 6.032, 22.735], [-0.087, 4.546, 18.445], [3.747, 0.926, 19.513], [0.384, 3.504, 22.545], [4.808, 5.972, 18.362], [5.644, 8.678, 18.837], [4.423, 4.378, 17.043], [0.446, 8.72, 20.469], [1.747, 0.737, 18.746], [2.132, 1.102, 24.552], [2.13, 3.543, 24.503], [8.6, 8.326, 18.141], [7.421, 4.982, 20.008], [9.126, 1.103, 24.552], [2.132, 6.353, 24.553], [7.968, 3.211, 19.039], [5.823, 5.519, 16.148], [6.241, 7.201, 17.641], [5.702, 2.459, 20.392], [5.63, 8.793, 24.5], [7.381, 0.785, 22.726], [3.881, 6.032, 22.733], [2.035, 9.999, 20.78], [9.128, -0.333, 23.026], [3.853, 5.796, 20.131], [5.629, 6.35, 24.552], [9.13, 6.353, 24.551], [3.887, 8.756, 22.54], [3.878, 3.504, 22.544], [2.13, -0.333, 23.025], [3.106, 7.573, 20.118], [7.879, 5.638, 17.93], [0.38, 0.78, 22.742], [3.992, 9.353, 19.91], [3.882, 7.501, 24.124], [9.176, 9.544, 20.923], [2.131, 8.794, 24.494], [7.381, 2.251, 24.121], [6.606, 1.79, 18.808], [5.563, 5.095, 20.908], [7.381, 3.509, 22.539], [5.635, 1.1, 24.549], [7.38, 7.501, 24.126], [9.129, 3.544, 24.496], [5.633, -0.336, 23.024], [2.166, 4.88, 20.906], [7.84, 3.716, 15.588], [9.826, 6.704, 18.012], [7.32, 8.948, 20.26], [4.511, 8.078, 16.418], [0.381, 2.253, 24.129], [9.201, 9.796, 15.68], [2.132, 4.915, 23.029], [9.126, 8.794, 24.497], [-0.037, 1.553, 17.73], [2.614, 4.901, 16.239], [2.555, 2.136, 17.34], [5.699, 9.217, 15.14], [2.568, 8.715, 16.29], [0.885, 2.079, 11.748], [1.058, 7.289, 17.04], [7.322, 0.448, 14.311], [2.884, 9.542, 18.147], [9.177, 3.364, 17.162], [5.732, 0.305, 16.354], [1.408, 1.869, 15.971], [1.22, 5.866, 15.47], [5.687, 9.957, 20.946], [2.439, 2.528, 14.535], [0.128, 3.229, 15.801], [8.151, 6.373, 13.505], [1.49, 2.315, 20.089], [7.722, 5.761, 15.324], [8.046, 1.57, 16.993], [7.239, 6.969, 19.969], [5.664, 2.834, 17.369], [6.576, 1.922, 15.553], [3.759, 2.626, 20.517], [0.695, 5.014, 13.827], [3.978, 1.318, 13.029], [0.272, 9.789, 18.769]]}, "run_times": ["melt and quench of 2 cells with the learned potential PET-MAD, 64 runs (169 atoms): 2,537 to 5,374 s each on 4 vCPUs (AMD EPYC, Intel Xeon).", "r²SCAN relaxation, 128 runs (169 atoms): 93 to 1,081 s each on 16 vCPUs (AMD EPYC, Intel Xeon).", "HSE06 single point, 4 runs (169 atoms): 486 to 819 s each on 16 vCPUs (AMD EPYC, Intel Xeon)."]}